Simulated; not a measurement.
{"property": "capture of carriers at a defect's level", "host": "tetragonal SrTiO₃", "formula": "SrTiO3", "space_group": "I4/mcm", "defect": "Co on a site of Ti", "symbol": "Co_Ti", "level": "(-1/-2)", "series": ["Capture at the levels of Co_Ti in tetragonal SrTiO₃", "Capture at the (-1/-2) level of Co_Ti in tetragonal SrTiO₃, alone and with a neighbouring defect", "Capture at the (-1/-2) level of defects on a site of Ti in tetragonal SrTiO₃", "Capture at the (-1/-2) level of Co on a cation's site, in several hosts"], "method": "Every value is calculated by DFT, and not measured, in our plane-wave PAW DFT code. Each is under its method's name: the screened hybrid HSE06; DD-r²SCAN, which is r²SCAN with a share of 1/ε∞ = 0.177 of unscreened exact exchange; the middle-range hybrid HISS; or plain r²SCAN, whose gap is too narrow. The cell has 130 sites, on r²SCAN's lattice, with one mean-value k-point and smooth cutoffs centred on 510 eV (HSE06 and HISS) and 540 eV (DD-r²SCAN and r²SCAN). Each charge's start came from a search of many sites, shapes and spins in r²SCAN and HSE06. HSE06 relaxed those starts. To find two states that a downhill path joins, one charge's structure is then given the other charge and relaxed. Each method relaxed both states at those spins, and followed each along the line through the minima, with closed shells kept unpolarised. Lower electronic states were searched for at both minima's structures, and not at the other points. The points take a looser SCF tolerance than the default, which moved a test's energy by under 0.2 meV. Where the carrier leaves its orbital on the defect, the difference of the two curves is extended as a straight line. Levels have Kumagai and Oba's correction (Phys. Rev. B 89, 195205), and count from that method's own band edges. The ions beyond the cell are added, as a second vibration that a point charge displaces, to the relaxation energies, Huang–Rhys factors, light, barriers and cross-sections. Cross-sections follow Alkauskas, Yan and Van de Walle (Phys. Rev. B 90, 075202), on each method's anharmonic curves. All take HSE06's electron–phonon coupling with the bands within 26 meV of the edge, uncorrected for the cell's charge, and a point charge's Sommerfeld factor at HSE06's harmonic mean mass. That analysis is by our own code. There is no spin–orbit coupling, dispersion term, vibrational entropy or narrowing of the gap by vibrations.", "lab_check": {"result": "This kind missed most of the marks that were set before it was compared with measurements. Only its levels passed. The figures are HSE06's, mostly for Si, Ge and GaN, and no gate oxide or silicon nitride was checked.", "levels": "Passed in HSE06 and DD-r²SCAN, and missed in the other two. 55 of 57 were found, and missed by 0.13 eV on average (10% of the gap), and by up to 0.67. DD-r²SCAN's missed by 0.13, HISS's by 0.18 and r²SCAN's by 0.28. Differences within a host missed by 0.14 eV, which is 90% of their mean size, though those over 0.2 eV had the right sign in 93% of pairs. The only three in oxides (Ga₂O₃ and ZnO) were all about 0.4 eV too shallow (34 to 71% of their depth). HSE06's gaps of GaN and AlN are 8% too narrow, and the other hybrids' 5 to 16% too wide. Oxides' gaps may be further off.", "relaxation_energies": "Missed. 20 were too large by 0.17 eV on average (53% of the measured mean), as an offset and not a factor, and the other hybrids' were larger still. In GaN about 0.07 eV of that comes from how the measured ones are defined. Changes within a host were good to 28%, and those over 0.1 eV had the right sign in 96% of pairs. Ten phonon energies were 37% too low, largely as they leave out the ions beyond the cell.", "light": "Missed. All 16 energies were too low, by 0.45 eV on average (17%; DD-r²SCAN's missed by 12% and HISS's by 11%) and by up to 1.3 in ZnO, though changes over 0.2 eV within a host all had the right sign. Ten widths in GaN were within 11% on average, but their order was unreliable.", "cross_sections": "Missed badly. 30 of 44 got a value. The 16 that release under three times their relaxation energy were off by a median factor of 10, and by up to 10⁵. The other 14 were off by a median factor of about 6,000, and by up to 10¹⁰ or more, nearly all too low, as were all 7 at attractive centres.", "barriers": "Missed. The cross-sections' own had a value for only 11, which missed by 0.02 eV on average, or as much as their size. Of the 16 classical barriers on the curves, 8 were under 0.1 eV, and the rest were 0.12 to 2.3 eV. So a high barrier or a small cross-section here doesn't show that the real capture is slow."}, "known_error": "A random sample, of 69 levels of 25 defects, was repeated in HSE06 in a cell about twice as large, at one k-point. In gaps over 2 eV the levels moved by 0.3% of the gap on average, the relaxation energies by 1.5% of their mean and the barriers by 5% of theirs. In narrower gaps those were 1.3%, 7% and 27%, the last mostly in a few cases. Cross-sections typically moved under twofold, but at worst by over 10⁵ (in Ge). By the later, fuller set of those repeats, about one in nine distances between the minima, and one in seven Huang–Rhys factors, moved by 10% or more. Searching 26 crossings in all coordinates changed their barriers by about 20% of their mean, and lowered 5 by over 0.1 eV. In a small cell, VASP's HSE06 repeated 172 sums of the two relaxation energies to 0.3% of their mean in the wider gaps, and to 0.5% in the narrower. In one more it ended in another electronic state, and was 55% higher. A barrier that rests on an extended curve is rough. Searching 47 defects again, with three times the random moves, found a state that was over 0.1 eV lower at 5 of their 154 stable charges (3%), all in oxides.", "definitions": "Q is the mass-weighted distance along the straight line from the higher charge's minimum (x = 0) to the lower's (x = 1). A charge's relaxation energy is its energy at the other's structure above its own minimum. Its phonon energy is from the cell's curvature along Q about that minimum, and its Huang–Rhys factor counts the phonons in its relaxation. A barrier on the curves is the least classical energy at which the two states meet, with the carrier at its band's edge. Tunnelling or a crossing off the line can make a real activation energy far lower, and a repulsive centre's field adds to it. Marcus's is (released − λ)²/4λ, for the mean relaxation energy λ, where the two are within twofold. A capture is inverted if it releases more than the final charge's relaxation energy. Light's energies are vertical ones, between the level and that band's edge. They're given where they lie in the gap and both charges keep the carrier on the defect, and don't show that it glows. A width is at half height, for a Gaussian. It takes one vibration along the line for all those in the cell, and so is narrower than they would give wherever soft and stiff ones both take part. A cross-section is for direct capture by many phonons alone, into one final structure, and is the coefficient over √(3kT/m), with the density-of-states mass. It leaves out capture through excited or hydrogen-like states, other vibrations, Auger capture and light, so a real one can be far larger. The carrier is taken to be in its band, though many oxides trap holes by themselves. A host's atom between the sites, with an empty site beside it, has sometimes just swung aside by about 1 Å, with its bonds whole. A small v is a vacancy.", "notes_with_values_in_HSE06_unless_they_name_another_method": ["This host has a very soft polar vibration, so its values depend more than most on the cell and the lattice.", "Some of these results are doubtful; see the notes after them."], "band_gap_eV": {"HSE06": 3.35, "DD-r²SCAN": 3.75, "HISS": 4.06, "r²SCAN": 2.3}, "level_above_valence_band_eV": {"HSE06": 1.75, "DD-r²SCAN": 1.99, "HISS": 1.95, "r²SCAN": 1.35}, "distance_between_the_minima_u½Å": {"HSE06": 1.74, "DD-r²SCAN": 1.84, "HISS": 2.12, "r²SCAN": 1.86}, "longest_move_of_an_atom_Å": {"HSE06": 0.16, "DD-r²SCAN": 0.16, "HISS": 0.16, "r²SCAN": 0.14}, "part_of_each_relaxation_energy_from_ions_beyond_the_cell_eV": 0.31, "states": [{"charge": -1, "net_spin_μB": 4, "structure_in_HSE06": "One Co lies on a 6-fold site of Ti, with 6 O at 1.85 to 2.04 Å.", "relaxation_energy_eV": {"HSE06": 0.93, "DD-r²SCAN": 0.92, "HISS": 1.03, "r²SCAN": 0.71}, "phonon_energy_meV": {"HSE06": 43, "DD-r²SCAN": 40, "HISS": 37, "r²SCAN": 34}, "Huang_Rhys_factor": {"HSE06": 18.0, "DD-r²SCAN": 18.0, "HISS": 23.0, "r²SCAN": 15.0}}, {"charge": -2, "net_spin_μB": 3, "structure_in_HSE06": "One Co lies on a 6-fold site of Ti, with 6 O at 2.05 to 2.06 Å.", "relaxation_energy_eV": {"HSE06": 1.01, "DD-r²SCAN": 1.0, "HISS": 1.1, "r²SCAN": 0.78}, "phonon_energy_meV": {"HSE06": 46, "DD-r²SCAN": 44, "HISS": 40, "r²SCAN": 37}, "Huang_Rhys_factor": {"HSE06": 18.0, "DD-r²SCAN": 19.0, "HISS": 23.0, "r²SCAN": 16.0}}], "electron_capture": {"reaction": "Co_Ti(-1) + e⁻ → Co_Ti(-2)", "centre": "repulsive", "energy_released_eV": {"HSE06": 1.6, "DD-r²SCAN": 1.76, "HISS": 2.11, "r²SCAN": 0.95}, "barrier_on_the_curves_eV": {"HSE06": 0.09, "r²SCAN": 0.01}, "Marcus's_barrier_eV": {"HSE06": 0.11, "DD-r²SCAN": 0.17, "HISS": 0.26, "r²SCAN": 0.01}, "emitted_light_eV": {"HSE06": 0.6, "DD-r²SCAN": 0.76, "HISS": 1.01, "r²SCAN": 0.17}, "its_width_at_0_K_eV": {"DD-r²SCAN": 0.56, "HISS": 0.57}, "absorbed_light_that_frees_the_carrier_eV": {"HSE06": 2.53, "DD-r²SCAN": 2.68, "HISS": 3.13, "r²SCAN": 1.66}, "direct_multiphonon_cross_section_at_300_K_cm²": {"HSE06": 1.8e-16, "DD-r²SCAN": 8e-17, "HISS": 1.7e-17}, "its_range_among_the_hybrids_in_decades": 1.0, "in_HSE06": {"coupling_eV_per_u½Å": 0.077, "coupling_taken_at": "Co_Ti(-1)", "Sommerfeld_factor_at_300_K": 0.83, "coefficient_at_300_K_cm³_per_s": 2.1e-09, "cross_section_cm²": {"150 K": 1.5e-16, "450 K": 2.5e-16}, "its_activation_energy_near_300_K_eV": 0.02}}, "hole_capture": {"reaction": "Co_Ti(-2) + h⁺ → Co_Ti(-1)", "centre": "attractive", "energy_released_eV": {"HSE06": 1.75, "DD-r²SCAN": 1.99, "HISS": 1.95, "r²SCAN": 1.35}, "barrier_rests_on_an_extended_curve_in": "HSE06, DD-r²SCAN, HISS and r²SCAN", "Marcus's_barrier_eV": {"HSE06": 0.16, "DD-r²SCAN": 0.28, "HISS": 0.19, "r²SCAN": 0.12}, "emitted_light_eV": {"HSE06": 0.82, "DD-r²SCAN": 1.07, "HISS": 0.92, "r²SCAN": 0.64}, "its_width_at_0_K_eV": {"HSE06": 0.52, "DD-r²SCAN": 0.51, "HISS": 0.53, "r²SCAN": 0.45}, "absorbed_light_that_frees_the_carrier_eV": {"HSE06": 2.75, "DD-r²SCAN": 2.99, "HISS": 3.05, "r²SCAN": 2.13}, "doubts_on_the_cross_section": "An attractive centre often captures much faster through its hydrogen-like states.", "direct_multiphonon_cross_section_at_300_K_cm²": {"HSE06": 2.9e-16, "DD-r²SCAN": 1.9e-17, "HISS": 2e-16, "r²SCAN": 9.1e-16}, "its_range_among_the_hybrids_in_decades": 1.2, "in_HSE06": {"coupling_eV_per_u½Å": 0.037, "coupling_taken_at": "Co_Ti(-1)", "Sommerfeld_factor_at_300_K": 1.7, "coefficient_at_300_K_cm³_per_s": 1.9e-09, "cross_section_cm²": {"150 K": 3.1e-16, "450 K": 4e-16}, "its_activation_energy_near_300_K_eV": 0.01}}, "agreement_between_methods": {"the_level_lies": {"in the gap's upper half": "HSE06, DD-r²SCAN and r²SCAN", "in the gap's lower half": "HISS"}, "the_lower_barrier_on_the_curves_is": {"the electron's": "HSE06, DD-r²SCAN and r²SCAN", "neither, within 0.05 eV or both too high": "HISS"}, "the_electron's_capture_is": {"inverted": "HSE06, DD-r²SCAN, HISS and r²SCAN"}, "the_hole's_capture_is": {"inverted": "HSE06, DD-r²SCAN, HISS and r²SCAN"}, "range_of_λ_among_the_hybrids_as_percent_of_its_mean": 10}, "atoms_in_HSE06": {"orbital_that_takes_the_carrier": "By Löwdin's projections at x = 0.5 and one k-point, which can make like atoms differ, it has 84% on Co1 (mostly d), and 1% on the half of the atoms that is furthest from the defect.", "bonds_and_near_distances_that_change_most_Å_from_-1_to_-2": ["Ti1–O1 2.038 → 1.825", "O1–Co1 1.855 → 2.047", "Ti1–O9 1.881 → 2.020", "O9–Ti2 2.043 → 1.920", "O8–Ti2 1.870 → 1.955", "O7–Sr8 2.831 → 2.748"], "columns": "atom | place at x = 0, in Å from the defect's middle | move to x = 1, in Å | moments at x = 0 and 1, in μB | Bader charges likewise", "nearest_atoms": ["Co1 | 0.00 0.00 0.00 | 0.04 0.02 -0.01 | 3.16 2.67 | 1.79 1.42", "O1 | -1.35 -1.27 -0.09 | -0.14 -0.08 -0.01 | 0.24 0.04 | -1.31 -1.32", "O2 | 0.07 -0.04 2.01 | -0.02 -0.04 0.03 | 0.09 0.04 | -1.33 -1.33", "O3 | -1.30 1.54 0.03 | -0.01 0.04 0.01 | 0.09 0.04 | -1.32 -1.32", "O4 | 1.49 1.35 0.04 | 0.09 0.03 0.02 | 0.11 0.04 | -1.32 -1.31", "O5 | 1.43 -1.44 -0.07 | -0.02 -0.07 -0.01 | 0.08 0.04 | -1.31 -1.31", "O6 | 0.07 0.13 -2.04 | -0.01 0.01 -0.03 | 0.07 0.04 | -1.31 -1.31", "Sr1 | 0.01 -2.72 -1.93 | -0.01 0.01 0.01 | 0.00 0.00 | 1.64 1.63", "Sr2 | -2.73 0.02 -1.92 | 0.01 0.01 0.01 | 0.00 0.00 | 1.64 1.63", "Sr3 | 0.01 -2.71 1.96 | 0.00 0.00 0.01 | 0.00 0.00 | 1.64 1.63", "Sr4 | -2.73 0.02 1.95 | 0.02 0.00 0.00 | 0.00 0.00 | 1.64 1.63", "Sr5 | 2.75 0.01 -1.93 | -0.01 0.00 0.00 | 0.00 0.00 | 1.64 1.63", "Sr6 | 0.01 2.76 -1.92 | 0.00 0.00 0.00 | 0.00 0.00 | 1.64 1.63", "Sr7 | 2.75 0.01 1.96 | -0.01 0.00 0.00 | 0.00 0.00 | 1.64 1.63", "Ti1 | -2.76 -2.73 0.04 | 0.04 0.06 -0.01 | 0.02 0.01 | 2.40 2.38", "O7 | -4.11 -1.41 -0.09 | -0.08 -0.06 0.00 | 0.00 0.00 | -1.35 -1.36", "O8 | -6.88 -6.79 -0.06 | -0.03 -0.01 0.00 | 0.00 0.00 | -1.34 -1.37", "Ti2 | -5.53 -5.50 0.04 | 0.04 0.04 0.00 | 0.00 0.00 | 2.40 2.40", "O9 | -3.99 -4.16 0.02 | -0.03 -0.07 0.03 | 0.00 0.00 | -1.35 -1.37", "Sr8 | -5.51 -2.74 1.98 | 0.02 0.00 0.00 | 0.00 0.00 | 1.64 1.63"], "about_those_places": "The cell is periodic, and some of these atoms lie nearer to each other, or to the defect's middle, by their images in the next cell than by these places."}, "curves_in_HSE06": {"columns": "x | Q in u½Å | the cell's energy in eV above its own minimum, of Co_Ti(-1) | of Co_Ti(-2). Brackets mark a point that the curve leaves out, as one charge's electrons are changing their state there or before it, and a dash one that wasn't obtained.", "points": ["-1.66 | -2.88 | 2.646 | –", "-1.28 | -2.23 | 1.441 | (3.383)", "-0.89 | -1.56 | 0.636 | 2.545", "-0.47 | -0.81 | 0.159 | 1.492", "0.00 | 0.00 | 0.000 | 0.693", "0.25 | 0.43 | 0.041 | 0.397", "0.50 | 0.87 | 0.159 | 0.181", "0.75 | 1.30 | 0.352 | 0.047", "1.00 | 1.74 | 0.613 | 0.000", "1.44 | 2.50 | (1.231) | 0.162", "1.83 | 3.18 | – | 0.636", "2.19 | 3.80 | – | 1.441", "2.53 | 4.40 | – | 2.647"]}, "host_crystal": {"primitive_cell_Å": ["-5.5178 0.0000 0.0000", "0.0000 -5.5178 0.0000", "2.7589 2.7589 3.9129"], "supercell_matrix": [[-2, 1, 0], [-1, -1, 1], [2, 1, 3]], "nearest_image_Å": 12.3, "means_over_directions_in_r²SCAN": {"optical_permittivity": 5.65, "static_permittivity": 335.0, "mean_longitudinal_optical_phonon_meV": 91}, "masses_of_one_band_and_valley_in_HSE06": {"electron": {"density_of_states": 1.0, "harmonic_mean": 0.59}, "hole": {"density_of_states": 3.2, "harmonic_mean": 1.2}}}, "notes_on_the_results": {"notes_with_values_in_HSE06_unless_they_name_another_method": ["In r²SCAN the search's lowest Co_Ti(-1) had a net spin of 0 μB, but that method's values here are at HSE06's spin.", "At its own structure Co_Ti(-1) has a lower electronic state than the one whose values are given: by 0.12 eV in r²SCAN (net spin 0 μB).", "At the other charge's structure Co_Ti(-1) has a lower electronic state than the one whose values are given: by 0.13 eV in r²SCAN (net spin 0 μB).", "In HSE06, DD-r²SCAN and r²SCAN a second electron changes its orbital between the two states, so a real capture probably passes through an excited state.", "In the search for starts, HSE06's perfect cell of this host gained energy by distorting, and a defect's two charges may take unequal parts of that gain."]}, "run_times": ["HSE06 relaxation and search for lower electronic states in our DFT code, 3 runs (130 atoms): 55 to 72 s each on one H100.", "HSE06 in our DFT code: both charges' relaxations, the points of both curves, and the searches for lower electronic states (130 atoms): 384 s on one H100.", "HSE06 relaxation of the perfect supercell, and band edges in the primitive cell, in our DFT code (130 atoms): 22 s on one H100.", "HSE06 electron–phonon couplings with the band edges in our DFT code (130 atoms): 101 s on one H100.", "DD-r²SCAN in our DFT code: both charges' relaxations, the points of both curves, and the searches for lower electronic states (130 atoms): 431 s on one H100.", "DD-r²SCAN relaxation of the perfect supercell, and band edges in the primitive cell, in our DFT code (130 atoms): 32 s on one H100.", "HISS in our DFT code: both charges' relaxations, the points of both curves, and the searches for lower electronic states (130 atoms): 558 s on one H100.", "HISS relaxation of the perfect supercell, and band edges in the primitive cell, in our DFT code (130 atoms): 38 s on one H100.", "r²SCAN in our DFT code: both charges' relaxations, the points of both curves, and the searches for lower electronic states (130 atoms): 2,013 s on 32 vCPUs (AMD EPYC 9755).", "r²SCAN relaxation of the perfect supercell, and band edges in the primitive cell, in our DFT code (130 atoms): 18 s on 32 vCPUs (Intel Xeon)."]}